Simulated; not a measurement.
{"formula": "OsOF3", "space_group": "P2_12_12_1", "property": "relaxed structure and formation energy", "method": {"name": "r²SCAN", "program": "dft", "known_error": "On oxides and halides in our tests, it missed measured formation enthalpies by 0.07 eV per atom and volumes by 1% on average. Its competing phases and elements may have used any of our builds. Put on one zero, their energies agreed within 0.13 meV per atom in nine of ten, but about one magnetic run in fifty ended in another state."}, "notes": ["A learned potential took the relaxation's first steps, and DFT finished it. No distortion of lower symmetry was looked for, except any that an order of spins or orbitals brings, so the crystal may be unstable against one.", "The values with spin–orbit coupling rest on a further run, with no atom moved and the spins started along c. All the others leave it out.", "The hull is built from a list of measured and predicted phases of these elements, in the same method. Most of those were relaxed by a learned potential and then loosely by DFT, which in a few left the potential's cell as it was.", "In our tests the cohesive energies of 22 transition metals missed by 0.4 eV per atom on average, and a compound carries its elements' errors in proportion.", "A label such as F1 counts that element's sites, in the structure's order.", "The formation energy is relative to hcp Os, O₂ molecules and F₂ molecules.", "With spin–orbit coupling a gap in r²SCAN is usually too narrow, so it needn't be nearer the real one than the gap without.", "The magnetic orders were compared without spin–orbit coupling, which is strong on Os, and can change which is lowest.", "r²SCAN can choose the wrong magnetic order, or give one to a crystal that really has none."], "caution": "Some of these results are doubtful; see the notes after them.", "values": {"formation_energy_eV_per_atom": -1.755, "energy_above_hull_meV_per_atom": 0, "cohesive_energy_eV_per_atom": 4.47, "band_gap_eV": 0.79, "gap_is_direct": false, "least_direct_gap_eV": 0.81, "density_g_per_cm3": 7.2, "volume_Å3_per_atom": 12.15, "magnetic_order": "antiferromagnetic", "kind_of_order_is_decided_in_this_method": true, "net_moment_μB_per_formula_unit": 0.0, "formation_energy_with_spin_orbit_eV_per_atom": -1.76, "band_gap_with_spin_orbit_eV": 0.68, "dimensions_of_bonding": 3, "is_polar": false, "nearest_neighbours_Å": {"Os–O": 1.81, "Os–F": 1.86}, "neighbours": {"Os": "2 O at 1.81 and 1.84 Å and 4 F at 1.86 to 2.04 Å [OsO₂F₄ octahedron, angles 83 to 96°]", "O": "2 Os at 1.81 and 1.84 Å (175° apart)", "F1": "1 Os at 1.86 Å", "F2": "2 Os at 2.03 and 2.04 Å (137° apart)", "F3": "1 Os at 1.87 Å"}, "shortest_distances_of_other_pairs_Å": {"Os–Os": 3.64}, "lowest_mixture_of_other_formulas": [{"formula": "OsF5", "space_group": "P2_1/c", "share_of_atoms": 0.72, "formation_energy_eV_per_atom": -1.936, "structure_is_from": "the Materials Project"}, {"formula": "Os2O5", "space_group": "C2/c", "share_of_atoms": 0.28, "formation_energy_eV_per_atom": -1.088, "structure_is_from": "OQMD"}], "energy_above_that_mixture_meV_per_atom": -57}, "structure": {"cell": {"a": 4.956, "b": 5.427, "c": 9.034}, "sites": [["Os", "4a", 0.1443, 0.1285, 0.1412], ["O", "4a", 0.0104, 0.3903, 0.2477], ["F", "4a", 0.0297, 0.8735, 0.7423], ["F", "4a", 0.1792, 0.631, 0.4984], ["F", "4a", 0.2124, 0.1064, 0.5116]], "relaxed_in": "r²SCAN", "before_relaxation": {"source": "a guess, made by putting other elements into another crystal's structure, and relaxing or resizing it with learned potentials", "space_group": "P2_12_12_1", "cell": {"a": 4.975, "b": 5.381, "c": 9.049}, "sites": [["Os", "4a", 0.1407, 0.1365, 0.1418], ["O", "4a", 0.0054, 0.3943, 0.2466], ["F", "4a", 0.0317, 0.8572, 0.7444], ["F", "4a", 0.1857, 0.6239, 0.4976], ["F", "4a", 0.2092, 0.0966, 0.5138]]}}, "notes_on_the_results": {"notes": ["Through its 2 O and 4 F, Os shares corners with 4 Os (Os–O/F–Os 137 to 175°).", "An estimate puts this formula's other structure higher. It rests on a stored DFT result in the DFT code's r²SCAN+rVV10, shifted by a fit to the scale of the DFT code's r²SCAN. Only the shift depends on a structure that a learned potential relaxed. The nearest is in space group Cmcm, and is estimated to lie about 20 meV per atom higher.", "The relaxed crystal is itself among the listed phases, one built by analogy with a form of NbOF₃.", "The band gap is indirect, from the zone-boundary point k = (0, 0.5, 0) to a point near k = (0.02, 0.23, 0.03). The least direct gap lies at the zone-boundary point k = (0.5, 0.5, 0). Here k is in the reciprocal axes of the conventional cell.", "Without a U, the gap in r²SCAN of a compound with moments on an open d shell can be several times too narrow."]}, "run_times": {"relaxation_and_ground_state": ["The learned potential PET-MAD, first guess at the structure, which DFT may not use (20 atoms): 9 s on 4 vCPUs (AMD EPYC).", "r²SCAN single point, 8 runs (20 atoms): from 12 s (72 k-points, light settings) to 42 s (36 k-points, spin-polarised) on 4 vCPUs (Intel Xeon), summing to 3.6 min.", "r²SCAN single point, 13 runs: from 6 s (20 atoms, 72 k-points, spin-polarised, light settings) to 45 s (20 atoms, 160 k-points, spin-polarised) on 16 vCPUs, summing to 4.8 min.", "r²SCAN relaxation, 8 runs (spin-polarised): from 17 s (20 atoms, 72 k-points, 7 steps) to 3.0 min (20 atoms, 150 k-points, 6 steps) on 16 vCPUs, summing to 7.7 min.", "r²SCAN single point (20 atoms, 72 k-points, spin-polarised, light settings): 20 s on 16 vCPUs (AMD EPYC).", "r²SCAN single point (20 atoms, 36 k-points, spin-polarised): 64 s on 4 vCPUs (Intel Xeon).", "r²SCAN single point with band energies, 4 runs (20 atoms, spin-polarised): from 8 s (48 k-points, bands at 14 k-points) to 2.6 min (160 k-points, bands at 54 k-points) on 16 vCPUs, summing to 4.3 min.", "r²SCAN+SOC single point with band energies, 2 runs (20 atoms, 48 k-points): 10 s (bands at 14 k-points) and 13 s (with a search for the band edges over many further k-points) on 16 vCPUs (AMD EPYC).", "Together these used 5.0 vCPU-hours."]}}